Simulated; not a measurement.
{"formula": "Ta4Nb", "space_group": "I4/m", "property": "relaxed structure and formation energy", "method": {"name": "r²SCAN", "program": "dft", "known_error": "On alloys and other crystals with few anions or none in our tests, it missed measured formation enthalpies by 0.05 eV per atom and volumes by 1.5% on average. Its competing phases and elements may have used one too. Put on one zero, their energies agreed within 0.13 meV per atom in nine of ten, but about one magnetic run in fifty ended in another state."}, "notes": ["A learned potential took the relaxation's first steps, and DFT finished it. No distortion of lower symmetry was looked for, except any that an order of spins or orbitals brings, so the crystal may be unstable against one.", "The values with spin–orbit coupling rest on a further run, with no atom moved. All the others leave it out.", "The hull is built from a list of measured and predicted phases of these elements, in the same method. Most of those were relaxed by a learned potential and then loosely by DFT, which in a few left the potential's cell as it was.", "In our tests the cohesive energies of 22 transition metals missed by 0.4 eV per atom on average, and a compound carries its elements' errors in proportion.", "The states at the Fermi level are averaged over about 0.1 eV.", "The formation energy is relative to bcc Ta and bcc Nb.", "Our list of phases has no other structure of this formula, so none was compared."], "values": {"formation_energy_eV_per_atom": -0.001, "energy_above_hull_meV_per_atom": 8, "cohesive_energy_eV_per_atom": 7.65, "band_gap_eV": 0.0, "states_at_fermi_level_per_eV_per_atom": 1.29, "unenhanced_sommerfeld_coefficient_mJ_per_K2_per_mol_of_atoms": 3.05, "density_g_per_cm3": 15.04, "volume_Å3_per_atom": 18.04, "magnetic_order": "none", "formation_energy_with_spin_orbit_eV_per_atom": -0.003, "band_gap_with_spin_orbit_eV": 0.0, "states_at_fermi_level_with_spin_orbit_per_eV_per_atom": 1.31, "dimensions_of_bonding": 3, "is_polar": false, "nearest_neighbours_Å": {"Ta–Nb": 2.84}, "neighbours": {"Ta": "3 Nb (2 at 2.84 and 1 at 3.33 Å) and 11 Ta (6 at 2.87 to 2.89 and 5 at 3.26 to 3.31 Å)", "Nb": "12 Ta (8 at 2.84 and 4 at 3.33 Å) and 2 Nb at 3.31 Å"}, "lowest_mixture_of_other_formulas": [{"formula": "Ta", "space_group": "P-42_1m", "share_of_atoms": 0.667, "formation_energy_eV_per_atom": -0.01, "lies_below_the_elements_reference": true, "structure_is_from": "the Materials Project"}, {"formula": "Ta2Nb3", "space_group": "C2/m", "share_of_atoms": 0.333, "formation_energy_eV_per_atom": -0.005, "structure_is_by_analogy": true}], "energy_above_that_mixture_meV_per_atom": 8}, "structure": {"cell": {"a": 7.381, "c": 3.311}, "sites": [["Ta", "8h", 0.2027, 0.4036, 0], ["Nb", "2a", 0, 0, 0]], "relaxed_in": "r²SCAN", "before_relaxation": {"source": "a guess, made by putting other elements into another crystal's structure, and relaxing or resizing it with learned potentials", "space_group": "I4/m", "cell": {"a": 7.43, "c": 3.291}, "sites": [["Ta", "8h", 0.2014, 0.4036, 0], ["Nb", "2a", 0, 0, 0]]}}, "notes_on_the_results": {"notes": ["The relaxed crystal is itself among the listed phases, one built by analogy with a form of Ta₄W.", "No lower state came from starting with parallel or opposed spins."]}, "run_times": {"relaxation_and_ground_state": ["The learned potential PET-MAD, first guess at the structure, which DFT may not use (5 atoms): 11 s on 4 vCPUs (AMD EPYC).", "r²SCAN single point, 11 runs: from 6 s (5 atoms, 375 k-points, light settings) to 21 s (5 atoms, 375 k-points, spin-polarised, light settings) on 4 vCPUs (AMD EPYC), summing to 2.1 min.", "r²SCAN single point (10 atoms, 192 k-points, spin-polarised, light settings): 8 s on 16 vCPUs (AMD EPYC).", "r²SCAN relaxation (5 atoms, 375 k-points, 6 steps): 12 s on 4 vCPUs (AMD EPYC).", "r²SCAN relaxation (5 atoms, 1,029 k-points, 4 steps): 8 s on 16 vCPUs (AMD EPYC).", "r²SCAN single point with band energies (5 atoms, 648 k-points, bands at 317 k-points): 17 s on 4 vCPUs (AMD EPYC).", "r²SCAN single point with density of states (5 atoms, 192 k-points, 1,536-point k-mesh for the density of states): 12 s on 4 vCPUs (AMD EPYC).", "r²SCAN+SOC single point with density of states (5 atoms, 192 k-points, 1,536-point k-mesh for the density of states): 11 s on 16 vCPUs (AMD EPYC).", "Together these used 19 vCPU-minutes."]}}